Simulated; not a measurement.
{"formula": "Sr4SeS3", "space_group": "C2/m", "property": "point defect", "of": {"defect": "Li on Sr's site", "site": ["Sr", "4i", 0.3714, 0, 0.129]}, "method": {"name": "r²SCAN+rVV10 supercell at one k-point, searched from several starting structures in PBEsol, corrected for its size, and set against HSE06's band edges", "program": "VASP 6.6.1, with our DFT code for the band edges and the permittivity, and pydefect 0.10.1 for the correction", "known_error": "Twenty-four acceptors' levels were 0.26 eV from measured ones on average, and mostly too deep, and localised holes were up to 0.8 eV too deep; formation energies were 0.5 eV off for Schottky and Frenkel pairs, nearly all in halides, and a like calculation of neutral oxygen vacancies was 0.8 eV off."}, "notes": ["The remaining notes are on the crystal's structure and ground state.", "The gap in r²SCAN+rVV10 is typically 20 to 30% too narrow, by our tests."], "caution": "Some of these results are doubtful; see the notes after them.", "values": {"host_band_gap_eV": 3.27, "stable_charges": [0, -1], "further_charges_may_be_stable": true, "transition_levels": [{"charges": "0/-1", "above_valence_band_eV": 0.61, "below_conduction_band_eV": 2.66, "kind": "hole localised at the defect"}], "formation_energy_with_fermi_level_at_valence_band_top_eV": {"+2": 1.69, "+1": 1.89, "0": 1.54, "-1": 2.15}, "formation_energy_with_fermi_level_in_mid_gap_eV": 0.52, "growth_for_these_energies": {"favours_the_defect": "most", "chemical_potentials_from_elements_at_0_K_eV": {"Li": -2.17, "Sr": -4.78}, "in_equilibrium_with": ["the phases into which the crystal would decompose, in its place", "elemental Se", "solid SrS from the Materials Project", "solid SrSe from the Materials Project", "solid Li₂S from the Materials Project"]}, "unpaired_electrons": {"0": 1, "-1": 0}, "capture_of_a_carrier": {"charge_before": 0, "captures": "electron", "zero_phonon_line_eV": 2.66, "relaxation_energy_eV": 0.54, "mean_phonon_energy_meV": 24, "huang_rhys_factor": 22.8, "classical_barrier_to_nonradiative_capture_eV": 2.07, "emission_peak_if_radiative_eV": 2.12, "emission_width_at_300_K_eV": 0.41}}, "structure": {"cell": {"a": 14.241, "b": 4.293, "c": 7.44, "beta": 100.04}, "sites": [["Sr", "4i", 0.1255, 0, 0.3804], ["Sr", "4i", 0.3714, 0, 0.129], ["Se", "2a", 0, 0, 0], ["S", "2d", 0, 0.5, 0.5], ["S", "4i", 0.2514, 0, 0.7491]], "relaxed_in": "r²SCAN+rVV10", "starting_structure": "a calculated one from the Materials Project"}, "ground_state": {"method": "r²SCAN+rVV10", "program": "our DFT code", "energy_above_hull_meV_per_atom": 5, "magnetic_order": "none"}, "notes_on_the_results": {"notes": ["Charges from +3 to −1 were calculated, in a supercell of 48 atoms whose images lie 11.4 Å apart. There, at one mean-value k-point, away from Γ, VASP relaxed 17 defect structures with PBEsol, and then, with r²SCAN+rVV10, the best at each charge that the defect held. A relaxation stops, often at its first step in the second functional, once it is predicted to gain under 4 meV more in the first or 8 meV in the second, and that gain is counted. One that runs out of steps may have up to 50 meV left. The size correction (after Kumagai and Oba) uses a static permittivity of 10.3. Of two sites it is on the one that is lowest at a charge of −1, by 0.03 eV in PBEsol. Its other charges were started only there, and on another site its levels may differ.", "Aligned by the mean electrostatic potential, HSE06's valence-band top lies 0.37 eV below r²SCAN+rVV10's, and its conduction-band bottom 0.21 eV above r²SCAN+rVV10's, whose gap is 2.70 eV with the supercell's settings. Unless it is said below, a deep level stays put while those edges move, so its depth changes by that edge's shift.", "At the level (0/−1) the hole is localised on a single Se (one with 1 Li and 5 Sr neighbours). Its energy is taken from the orbital that it empties, in the distorted cell with that orbital filled, since r²SCAN would spread it out, and moves with the valence-band top from r²SCAN to HSE06. It isn't known whether the defect can turn positive, since no starting structure put a second hole into the first one's distortion.", "At a charge of −1, it has 1 S at 2.67 Å and 2 Se at 2.68 to 2.75 Å, where Sr had 4 S at 3.01 to 3.04 Å and 2 Se at 3.08 Å (of which 3 S are now 3.44 to 3.57 Å away), and lies 0.6 Å off the site. At a charge of 0 the defect has the localised hole. 72% of its orbital is on one Se. The Se's bond to Li, of 2.75 Å, lengthens by 0.74 Å, and its 5 bonds to Sr, of 3.05 to 3.11 Å, lengthen by between 0.06 and 0.13 Å.", "At a charge of +1 it or the atoms near it can rearrange, but the best such structure that was found misses being stable by 0.36 eV where it comes nearest: it has 4 S at 2.58 to 3.24 Å and 2 Se at 2.64 to 2.67 Å, where Sr had 4 S at 3.01 to 3.04 Å and 2 Se at 3.08 Å, and lies 0.6 Å off the site, and 2 S atoms have moved 1.1 to 1.2 Å towards the defect's site, and two S have formed a bond of 2.14 Å.", "These energies put the crystal 5 meV per atom above its competing phases of other formulas, which is within the functional's error, so it is taken as level with them, which narrows the chemical potentials' range or fixes them.", "At a charge of 0 the defect can capture an electron from the conduction-band bottom, which frees 2.66 eV. The atoms then move, by 3.1 amu^½ Å in mass-weighted distance, and give 0.54 eV to phonons, so the emission peaks at 2.12 eV. Of that relaxation, 0.22 eV is the correction for the cell's size, mostly for the ions' polarisation beyond it. The motion and its forces are only those within the cell. By the forces that set off that motion, the phonons' mean energy is 24 meV, and so the Huang–Rhys factor is 23. That makes the band 0.27 eV wide at half its height in the cold, and 0.41 eV at 300 K. The two states' parabolas cross 2.1 eV up, which is the classical barrier to capture without light. Any error in HSE06's gap passes into these energies. Stiff modes rule the phonons' mean energy, so the Huang–Rhys factor is a lower bound. In our tests in GaN, this method's emission peaks were 0.15 to 0.9 eV too low.", "With the Fermi level less than 1.12 eV below the conduction-band bottom its energy is below zero, so it would form until it had pushed the Fermi level back.", "Only the nearest neighbours are listed, so longer bonds may be left out. HSE06 often makes so wide a gap too narrow, by a few tenths of an eV or, in the widest, by over 2 eV, so levels may lie further from one edge or both than is given, and one just inside the true gap may be missed. The edges' error also passes into the formation energies of charged states, and of those with a shallow or localised carrier."]}, "run_times": {"this_property": ["Our DFT code, r²SCAN single point, 2 runs (8 atoms): 8 s (48 k-points) and 12 s (200 k-points) on 4 vCPUs (AMD EPYC).", "Our DFT code, r²SCAN single point with band energies, 3 runs (8 atoms, 48 k-points): from 8 s (bands at 15 k-points) to 19 s (bands at 97 k-points) on 4 vCPUs (AMD EPYC), summing to 37 s.", "Our DFT code, HSE06 single point (8 atoms, 48 k-points): 23 s on 16 vCPUs (AMD EPYC).", "Our DFT code, r²SCAN single point with band energies (8 atoms, 80 k-points, bands at 4 k-points): 8 s on 4 vCPUs (AMD EPYC 9R45).", "Our DFT code, r²SCAN DFPT Γ-point phonons, permittivity and Born charges with their ground state (8 atoms, 48 k-points, further k-points of its own for the field's response): 2.2 min on 4 vCPUs (Intel Xeon Platinum 8488C).", "pydefect, finite-size charge corrections, 29 runs: 1 to 3 s each on 4 vCPUs, summing to 55 s.", "Its runs, timed or not, include those on the perfect crystal, and any on an element, but not those behind its hull of competing phases."]}}